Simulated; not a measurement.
{"formula": "BaMnO3", "space_group": "R-3m", "property": "band gap and magnetic moments under pressure", "method": {"name": "r²SCAN+U (U = 1.7 eV on Mn), from cells of slightly less and more volume with the shape and atoms relaxed, at 0 K", "program": "dft", "known_error": "In our tests of r²SCAN on nine mostly stiff crystals without moments, the gap's dE/d ln V was on average 1.0 eV from the measured one and its dE/dP 7 meV per GPa, though a soft crystal's error per GPa can be many times that, and those tests say nothing of a magnet's slopes."}, "notes": ["The remaining notes are on the crystal's structure and ground state.", "A crystal with this formula and space group has been made, but this one began from another, predicted structure, and needn't have the same arrangement of atoms.", "In our tests on oxides, the gap in r²SCAN with a U missed measured ones by 0.5 eV on average, and was about as often too wide as too narrow.", "r²SCAN+U can choose the wrong magnetic order, or give one to a crystal that really has none."], "values": {"gap_slope_with_pressure_meV_per_GPa": 31.3, "gap_slope_with_log_volume_eV": -3.37, "least_direct_gap_slope_with_log_volume_eV": -2.81, "log_moment_slope_with_log_volume": 0.37, "hydrostatic_bulk_modulus_GPa": 108}, "structure": {"cell": {"a": 5.689, "c": 35.466}, "sites": [["Ba", "3a", 0, 0, 0], ["Ba", "6c", 0, 0, 0.1337], ["Ba", "6c", 0, 0, 0.2654], ["Mn", "3b", 0, 0, 0.5], ["Mn", "6c", 0, 0, 0.3614], ["Mn", "6c", 0, 0, 0.4312], ["O", "9e", 0.5, 0, 0], ["O", "18h", 0.1464, 0.8536, 0.6028], ["O", "18h", 0.1489, 0.8511, 0.466]], "relaxed_in": "r²SCAN+U (U = 1.7 eV on Mn)", "starting_structure": "a calculated one from the Materials Project"}, "ground_state": {"method": "r²SCAN+U", "program": "dft", "energy_above_hull_meV_per_atom": 0, "band_gap_eV": 2.36, "magnetic_order": "antiferromagnetic"}, "notes_on_the_results": {"notes": ["With 2% less and more volume (steps of 0.02 in ln V), and the shape and atoms relaxed, in the same magnetic order, the pressure changes by +2.26 and −2.05 GPa, which is a bulk modulus of 108 GPa. Each 1% of volume changes a by 0.36% and c by 0.28%.", "The r²SCAN+U gap changes by +68 meV when squeezed and by −67 meV when stretched, so dE/d ln V is −3.37 eV and dE/dP is 31.3 meV per GPa.", "The least direct gap changes by +56 meV when squeezed and by −56 meV when stretched, so its dE/d ln V is −2.81 eV and its dE/dP is 26.1 meV per GPa.", "The integral of the spin density's size, which is 0.65 μB per atom, changes by −0.73% when squeezed and by +0.74% when stretched, so d ln m/d ln V is 0.37."]}, "run_times": {"this_property": ["r²SCAN+U relaxation in a fixed cell, 5 runs (50 atoms, 100 k-points, spin-polarised): from 39 s (1 step) to 1.7 min (5 steps) on 16 vCPUs, summing to 5.7 min.", "r²SCAN+U single point with band energies, 3 runs (50 atoms, 100 k-points, bands at 15 k-points, spin-polarised): 29 to 92 s each on 16 vCPUs (Intel Xeon), summing to 2.9 min.", "Together these used 2.3 vCPU-hours."]}}